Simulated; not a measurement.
{"formula": "CoF3", "space_group": "C2/m", "property": "refractive index and optical absorption", "method": {"name": "r²SCAN+U+rVV10 by independent particles, moved to HSE06's gap, without excitons, local fields, phonons or spin–orbit coupling", "program": "dft", "known_error": "We have no test on magnets, and in our tests on 54 other crystals with direct gaps over 1.2 eV, it missed the refractive index measured below the gap by 3% on average."}, "notes": ["In a magnet one shift for all transitions is crude, and those within an ion's own shell, which colour many such crystals, are missing. Local fields would lower the index and the absorption most for light polarised perpendicular to its layers. In our tests on four layered semiconductors, that index less the one within the layers was 0.2 to 0.6 too high, so a large birefringence may be half the real one, and a small one many times too small or of the wrong sign.", "The onsets share the error of HSE06's gap. In our tests on 44 magnetic insulators of 3d metals, HSE06 missed the measured gap, mostly an edge of absorption, by 0.7 eV on average, and was usually too wide.", "The remaining notes are on the crystal's structure and ground state.", "In our tests on five chlorides and bromides, the gap in r²SCAN with a U was up to 1.5 eV too narrow. We have tested no fluoride, whose gap may be several eV too narrow.", "r²SCAN+U+rVV10 can choose the wrong magnetic order, or give one to a crystal that really has none."], "values": {"refractive_index_at_long_wavelengths": 1.63, "electronic_permittivity": 2.65, "refractive_index_at_589_nm": 1.66, "refractive_index_at_589_nm_by_polarisation": {"at 44° from c": 1.55, "along b": 1.65, "at 26° from a": 1.78}, "birefringence_at_long_wavelengths": 0.202, "birefringence_at_589_nm": 0.229, "abbe_number": 23, "onset_of_direct_absorption_at_1_per_μm_eV": 4.25, "onset_above_band_gap_eV": 0.05, "onset_of_direct_absorption_at_10_per_μm_eV": 4.43, "direct_absorption_at_589_nm_per_μm": 0, "efficiency_of_an_ideal_solar_cell_0.5_μm_thick_by_direct_absorption_percent": 0.0}, "measured": ["Measured on CoF3 (R-3c): refractive index 1.726 (at 589 nm, greatest principal value).", "Measured on CoF3 (R-3c): refractive index 1.703 (at 589 nm, in the basal plane).", "Measured on CoF3 (R-3c): refractive index 1.726 (at 589 nm, along c)."], "structure": {"cell": {"a": 5.005, "b": 9.286, "c": 4.602, "beta": 108.32}, "sites": [["Co", "4g", 0, 0.1583, 0], ["F", "4i", 0.2024, 0, 0.239], ["F", "8j", 0.2393, 0.1852, 0.7704]], "relaxed_in": "r²SCAN+U+rVV10 (U = 2.3 eV on Co)", "starting_structure": "a calculated one from the Open Quantum Materials Database"}, "ground_state": {"method": "r²SCAN+U+rVV10", "program": "dft", "energy_above_hull_meV_per_atom": 91, "magnetic_order": "antiferromagnetic"}, "notes_on_the_results": {"notes": ["Every transition is moved up by 1.62 eV, which makes the least direct gap 4.23 eV, as in HSE06. The band gap in HSE06 is 4.20 eV, and without phonons nothing is absorbed between the two.", "The transition across r²SCAN+U+rVV10's least direct gap is forbidden or nearly so: its Kane energy 2|p|²/m is under 0.01 eV. No transition at that point up to 3.0 eV higher has a mean Kane energy of 1 eV.", "Some polarisation reaches 1 per μm at 4.24 eV, and at 4.39 eV all of them do, a spread of 0.15 eV. The first polarisation lies at 34° from a and the last at 54° from c, 88° apart.", "Up to 11 eV, the mean ε₂, smoothed by 0.1 eV, has 5 peaks, of which the lowest in energy and the most prominent are 1.0 at 4.6 eV, 3.2 at 5.5 eV, 4.3 at 7.7 eV and 1.2 at 9.2 eV.", "The remaining notes are on the crystal's structure and ground state.", "The crystal lies 91 meV per atom above another structure of this formula, in space group C2/c."]}, "run_times": {"this_property": ["HSE06 single point with band energies (16 atoms, 40 k-points, bands at 9 k-points, spin-polarised): 35 s on 16 vCPUs (AMD EPYC).", "r²SCAN+U+rVV10 single point with independent-particle optics (16 atoms, 176 k-points, 142 bands, k·p interpolation between the k-points, spin-polarised): 61 s on 16 vCPUs (AMD EPYC).", "r²SCAN+U+rVV10 single point with independent-particle optics (16 atoms, 176 k-points, 1 k-point for the optics, 45 empty bands, spin-polarised): 47 s on 16 vCPUs (AMD EPYC).", "Together these used 38 vCPU-minutes."]}}